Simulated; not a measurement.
{"material": "amorphous Zr₅₆Ni₃₆Mo₈", "family": "amorphous metals", "design": {"base": "Zr", "second": "Mo", "second_percent": 8, "third": "Ni", "third_percent": 36, "fourth": null, "fourth_percent": 0}, "nominal_atomic_percent": {"Mo": 8.0, "Ni": 36.0, "Zr": 56.0}, "method": "One cell of this glass, which learned potentials quenched from the melt and DFT then relaxed. One cell's values scatter about the glass's. So fast a quench leaves more disorder than a real glass has, and the composition may really crystallise or unmix. VASP then calculated the cells in r²SCAN at one k-point, without spin. A cell counts as relaxed if no force is over 0.15 eV/Å. For the moduli, our DFT code relaxed the atoms of this cell further, to a tolerance of 0.01 eV/Å, in r²SCAN at one k-point, at VASP's volume and with spin treated as in VASP. Atoms moved by up to 0.16 Å, so the moduli are of a slightly different structure from the other values'. Our DFT code then relaxed the atoms again under each of six strains, at ±1%. A cell gives no moduli if an atom then moves by over 0.15 Å. One k-point is coarse for a metal, so a finer mesh could move the moduli either way. The moduli are Voigt's averages, an upper bound. Neighbours are counted within the mean of their solid-angle shells, and their means are over the atoms. The mean bond length averages each kind of bond's median. The formation energy is from the elements' crystals and molecules, whose runs had their own cutoff and k-meshes, with no correction.", "check_against_measurements": {"summary": "Against measurements on amorphous metals, this method's mean error, and its root-mean-square error in a change, were: density 3% high and 9% (31 cases); Young's modulus 9% low and 17% (58 cases, and 2 with no value). Over amorphous materials of all sorts, they were 1% high and 2% for 50 bond lengths, and 1% high and 13% for 53 coordination numbers. No formation energy or thermal conductivity was compared. Magnetisations were compared almost only for alloys rich in Fe, Co and Ni. The spins start parallel, so a dilute alloy can keep a moment here and really be no ferromagnet, as Co₄₅Y₅₅ did, with 0.12 T. Moduli for which DFT relaxed the atoms under strain, as here, weren't compared with measurements. In those that were, a learned potential proposed how the atoms shift, which relaxes them less fully, and so gives stiffer values. So this record's method is probably further below measured moduli, on average, than that comparison shows.", "properties": {"density": {"bar": "missed, with an error in a change of 9%, against a bar of 5.5% and 80% for predicting no change", "least_change_taken_as_resolved": "10%"}, "Young's modulus": {"bar": "unchecked", "least_change_taken_as_resolved": "22%"}}}, "atoms_in_the_cell": {"Mo": 8, "Ni": 36, "Zr": 56}, "density_g_per_cm3": 7.44, "youngs_modulus_gpa": 72.075, "mean_coordination": 12.3, "mean_bond_length_angstrom": 2.95, "formation_energy_ev_per_atom": -0.177, "bulk_modulus_gpa": 125.559, "shear_modulus_gpa": 25.662, "failures": [], "structure_from_the_learned_potential": {"cubic_cell_side_angstrom": 12.137, "positions_angstrom": {"Mo": [[2.756, 8.937, 5.311], [6.08, 8.013, 9.869], [7.871, 11.729, 3.794], [3.517, 10.149, 7.354], [7.995, 0.177, 6.372], [5.664, 0.824, 7.493], [6.755, 5.662, 10.549], [11.859, 2.535, 2.039]], "Ni": [[3.288, 3.819, 4.104], [6.936, 6.985, 5.004], [10.328, 7.675, 8.436], [8.221, 2.873, 10.425], [1.494, 9.333, 2.602], [11.382, 6.753, 5.132], [3.441, 0.397, 11.781], [1.725, 5.995, 8.605], [0.11, 9.612, 8.974], [6.916, 2.852, 6.19], [4.142, 10.851, 9.814], [11.795, 7.787, 2.163], [2.935, 0.6, 6.403], [7.451, 9.817, 6.065], [10.521, 0.865, 7.292], [6.183, 1.115, 4.786], [3.075, 7.046, 6.782], [8.697, 5.727, 0.425], [8.125, 8.804, 8.406], [9.428, 10.04, 4.681], [3.85, 1.332, 4.219], [5.057, 2.022, 0.924], [11.102, 2.975, 5.913], [6.887, 10.558, 1.327], [10.511, 11.781, 11.987], [8.701, 7.529, 10.383], [10.268, 7.636, 0.24], [1.523, 3.83, 0.412], [11.971, 9.502, 0.532], [2.804, 10.879, 1.347], [1.353, 4.297, 2.841], [10.041, 0.819, 2.247], [10.753, 2.626, 9.305], [2.772, 3.576, 8.641], [2.327, 5.832, 11.095], [6.019, 5.048, 6.516]], "Zr": [[5.838, 3.082, 3.328], [5.533, 8.143, 6.865], [0.699, 2.183, 7.608], [0.976, 11.148, 6.99], [8.985, 2.989, 7.559], [2.257, 11.343, 4.081], [0.57, 4.188, 10.04], [7.669, 10.425, 11.121], [1.925, 7.835, 0.555], [6.34, 10.644, 8.376], [8.332, 4.909, 5.095], [4.678, 6.637, 11.817], [1.199, 2.138, 4.559], [9.065, 3.872, 2.048], [5.092, 11.96, 2.349], [7.475, 7.979, 0.49], [5.798, 0.719, 10.842], [4.095, 8.675, 2.752], [0.268, 11.86, 1.696], [10.929, 0.066, 4.79], [10.311, 9.561, 10.561], [9.694, 10.174, 1.867], [9.706, 5.087, 10.283], [7.069, 9.102, 3.492], [7.87, 0.859, 1.117], [3.742, 3.413, 11.073], [9.19, 7.844, 5.983], [3.068, 8.262, 9.449], [7.758, 6.151, 8.106], [11.84, 9.297, 4.426], [3.542, 4.987, 1.762], [11.639, 5.401, 0.871], [0.012, 7.203, 10.229], [8.533, 0.588, 9.294], [5.108, 10.996, 5.348], [11.516, 0.11, 9.559], [4.182, 2.927, 6.392], [9.489, 7.042, 2.877], [6.586, 6.015, 2.547], [4.414, 5.662, 8.593], [8.926, 2.071, 4.363], [10.358, 2.252, 11.842], [1.683, 4.865, 6.224], [4.696, 9.784, 11.98], [1.186, 1.551, 11.425], [0.636, 7.92, 7.088], [6.11, 3.193, 8.92], [1.601, 10.574, 10.932], [10.979, 5.309, 7.368], [2.723, 1.855, 1.914], [4.434, 6.024, 4.805], [3.225, 0.895, 8.968], [10.019, 10.39, 7.388], [1.56, 6.813, 3.734], [11.256, 4.569, 3.994], [6.631, 3.773, 0.202]]}}, "structure_relaxed_by_dft": {"cubic_cell_side_angstrom": 12.126, "positions_angstrom": {"Mo": [[2.947, 8.957, 5.256], [6.056, 8.016, 9.834], [7.969, 11.642, 3.82], [3.67, 10.205, 7.33], [8.12, 0.168, 6.203], [5.859, 0.759, 7.472], [6.586, 5.764, 10.613], [11.993, 2.356, 2.579]], "Ni": [[3.304, 3.85, 4.121], [6.858, 6.478, 4.574], [10.339, 7.761, 8.193], [8.411, 1.963, 11.053], [1.59, 9.373, 2.703], [11.354, 6.854, 5.553], [3.499, 0.463, 11.742], [1.771, 6.054, 8.752], [12.033, 9.565, 9.161], [7.081, 2.779, 6.207], [4.373, 10.966, 9.753], [11.707, 8.361, 1.836], [3.153, 0.554, 6.335], [7.565, 9.897, 6.118], [10.685, 0.713, 7.251], [6.359, 1.175, 4.571], [3.085, 7.083, 6.797], [8.661, 5.879, 0.373], [8.023, 8.443, 8.153], [9.455, 9.921, 4.554], [3.952, 1.433, 4.134], [4.921, 2.333, 1.069], [11.209, 3.019, 5.89], [6.659, 10.392, 1.791], [9.846, 11.883, 12.002], [8.854, 7.033, 10.171], [10.146, 7.69, 0.15], [1.37, 3.707, 0.514], [11.592, 9.652, 11.758], [2.718, 10.985, 1.261], [1.335, 4.38, 2.995], [10.146, 0.516, 2.318], [10.812, 2.405, 9.56], [2.77, 3.565, 8.582], [1.958, 5.885, 11.416], [5.974, 4.998, 6.377]], "Zr": [[5.967, 3.326, 3.374], [5.653, 8.04, 6.661], [0.613, 2.167, 7.843], [1.122, 11.207, 7.104], [9.173, 2.811, 7.592], [2.252, 11.389, 3.996], [0.522, 4.246, 10.11], [7.441, 10.908, 11.569], [1.68, 8.335, 0.379], [6.477, 10.465, 8.437], [8.476, 4.777, 5.211], [4.321, 6.772, 11.702], [1.369, 2.159, 4.854], [9.053, 4.081, 2.131], [5.003, 0.009, 2.2], [7.402, 8.107, 0.284], [5.805, 0.915, 10.894], [4.102, 8.693, 2.7], [0.227, 11.564, 1.238], [11.166, 0.009, 4.77], [9.494, 9.465, 10.24], [9.623, 10.053, 1.681], [9.43, 4.52, 10.444], [7.04, 8.865, 3.686], [7.839, 1.124, 1.451], [3.788, 3.524, 11.038], [8.95, 7.716, 5.884], [3.095, 8.324, 9.365], [7.72, 5.807, 8.062], [11.789, 9.187, 4.448], [3.361, 4.999, 1.713], [11.772, 5.547, 0.984], [11.779, 7.194, 10.28], [8.493, 0.402, 9.103], [5.189, 11.079, 5.269], [11.331, 12.027, 9.923], [4.329, 2.935, 6.335], [9.572, 7.083, 2.83], [6.366, 6.09, 2.075], [4.404, 5.606, 8.48], [9.247, 2.086, 4.293], [10.729, 2.263, 0.222], [1.692, 4.938, 6.362], [4.532, 9.854, 11.973], [1.364, 1.585, 11.191], [0.73, 8.014, 7.234], [6.253, 3.15, 8.95], [1.826, 10.762, 10.485], [10.909, 5.281, 7.632], [2.565, 1.82, 1.928], [4.343, 6.067, 4.647], [3.481, 1.068, 8.822], [10.188, 10.273, 7.247], [1.462, 6.946, 3.725], [11.289, 4.802, 4.131], [6.782, 3.692, 0.085]]}}, "run_times": ["tight r²SCAN relaxation in our DFT code, 6 runs (100 atoms): 35 to 141 s each on 16 vCPUs (AMD EPYC, Intel Xeon).", "r²SCAN relaxations in our DFT code at a strain of each sign, 32 runs (100 atoms): 89 to 298 s each on 16 vCPUs (AMD EPYC, Intel Xeon)."]}